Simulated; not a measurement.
{"formula": "AgAu4Zn8", "space_group": "Pmm2", "property": "relaxed structure and formation energy", "method": {"name": "r²SCAN", "program": "dft", "known_error": "On alloys and other crystals with few anions or none in our tests, it missed measured formation enthalpies by 0.05 eV per atom and volumes by 1.5% on average. Its competing phases and elements may have used any of our builds. Put on one zero, their energies agreed within 0.13 meV per atom in nine of ten, but about one magnetic run in fifty ended in another state."}, "notes": ["A learned potential took the relaxation's first steps, and DFT finished it. No distortion of lower symmetry was looked for, except any that an order of spins or orbitals brings, so the crystal may be unstable against one.", "The values with spin–orbit coupling rest on a further run, with no atom moved. All the others leave it out.", "The hull is built from a list of measured and predicted phases of these elements, in the same method. Most of those were relaxed by a learned potential and then loosely by DFT, which in a few left the potential's cell as it was.", "In our tests the cohesive energies of 22 transition metals missed by 0.4 eV per atom on average, and a compound carries its elements' errors in proportion.", "The states at the Fermi level are averaged over about 0.1 eV.", "A label such as Au1 counts that element's sites, in the structure's order.", "The formation energy is relative to fcc Ag, fcc Au and hcp Zn.", "Our list of phases has no other structure of this formula, so none was compared."], "structure": {"cell": {"a": 2.906, "b": 4.282, "c": 16.521}, "sites": [["Ag", "1a", 0, 0, 0], ["Au", "1a", 0, 0, 0.2697], ["Au", "1b", 0, 0.5, 0.4585], ["Au", "1c", 0.5, 0, 0.7028], ["Au", "1d", 0.5, 0.5, 0.9018], ["Zn", "1a", 0, 0, 0.562], ["Zn", "1a", 0, 0, 0.8446], ["Zn", "1b", 0, 0.5, 0.1067], ["Zn", "1b", 0, 0.5, 0.7502], ["Zn", "1c", 0.5, 0, 0.136], ["Zn", "1c", 0.5, 0, 0.4139], ["Zn", "1d", 0.5, 0.5, 0.3088], ["Zn", "1d", 0.5, 0.5, 0.5997]], "relaxed_in": "r²SCAN", "before_relaxation": {"source": "a calculated one from the Alexandria database", "space_group": "Pmm2", "cell": {"a": 2.922, "b": 4.358, "c": 16.825}, "sites": [["Ag", "1a", 0, 0, 0], ["Au", "1a", 0, 0, 0.2707], ["Au", "1b", 0, 0.5, 0.4597], ["Au", "1c", 0.5, 0, 0.704], ["Au", "1d", 0.5, 0.5, 0.9052], ["Zn", "1a", 0, 0, 0.5627], ["Zn", "1a", 0, 0, 0.8453], ["Zn", "1b", 0, 0.5, 0.1019], ["Zn", "1b", 0, 0.5, 0.7538], ["Zn", "1c", 0.5, 0, 0.1369], ["Zn", "1c", 0.5, 0, 0.414], ["Zn", "1d", 0.5, 0.5, 0.3098], ["Zn", "1d", 0.5, 0.5, 0.6017]]}}, "values": {"formation_energy_eV_per_atom": -0.122, "energy_above_hull_meV_per_atom": 63, "cohesive_energy_eV_per_atom": 2.3, "band_gap_eV": 0.0, "states_at_fermi_level_per_eV_per_atom": 0.25, "unenhanced_sommerfeld_coefficient_mJ_per_K2_per_mol_of_atoms": 0.59, "density_g_per_cm3": 11.46, "volume_Å3_per_atom": 15.81, "magnetic_order": "none", "formation_energy_with_spin_orbit_eV_per_atom": -0.132, "band_gap_with_spin_orbit_eV": 0.0, "states_at_fermi_level_with_spin_orbit_per_eV_per_atom": 0.25, "dimensions_of_bonding": 3, "is_polar": true, "nearest_neighbours_Å": {"Ag–Zn": 2.57, "Zn–Zn": 2.63, "Au–Zn": 2.64}, "neighbours": {"Ag": "5 Zn (1 at 2.57, 2 at 2.68 and 2 at 2.77 Å), 2 Ag at 2.91 Å and 4 Au at 3.05 Å", "Au1": "8 Zn (2 at 2.64, 4 at 2.67 and 2 at 2.79 Å) and 2 Au at 2.91 Å", "Au2 and Au3": "10 Zn at 2.69 to 2.87 Å and 2 Au at 2.91 Å [anticuboctahedron]", "Au4": "6 Zn (4 at 2.75 and 2 at 2.89 Å), 2 Au at 2.91 Å and 4 Ag at 3.05 Å", "Zn1 and Zn8": "8 Zn at 2.66 to 2.91 Å and 4 Au at 2.74 to 2.75 Å [anticuboctahedron]", "Zn2": "1 Ag at 2.57 Å, 4 Zn (2 at 2.65 and 2 at 2.91 Å) and 6 Au (4 at 2.75 and 2 at 2.76 Å)", "Zn3": "6 Zn (4 at 2.63 and 2 at 2.91 Å) and 2 Ag at 2.77 Å", "Zn4": "6 Zn (2 at 2.65, 2 at 2.88 and 2 at 2.91 Å) and 6 Au (4 at 2.70 and 2 at 2.89 Å) [anticuboctahedron]", "Zn5": "6 Zn (4 at 2.63 and 2 at 2.91 Å), 2 Au at 2.64 Å and 2 Ag at 2.68 Å", "Zn6": "6 Au (4 at 2.69 and 2 at 2.79 Å) and 6 Zn (2 at 2.76, 2 at 2.84 and 2 at 2.91 Å) [anticuboctahedron]", "Zn7": "6 Au (4 at 2.67 and 2 at 2.87 Å) and 4 Zn (2 at 2.76 and 2 at 2.91 Å)"}, "lowest_mixture_of_other_formulas": [{"formula": "AuZn3", "space_group": "Pm-3n", "share_of_atoms": 0.513, "formation_energy_eV_per_atom": -0.18, "structure_is_from": "the Materials Project"}, {"formula": "Au2Zn3", "space_group": "Cmcm", "share_of_atoms": 0.256, "formation_energy_eV_per_atom": -0.211, "structure_is_from": "Alexandria"}, {"formula": "AgAuZn", "space_group": "P6_3/mmc", "share_of_atoms": 0.231, "formation_energy_eV_per_atom": -0.169, "structure_is_by_analogy": true}], "energy_above_that_mixture_meV_per_atom": 63}, "notes_on_the_results": {"notes": ["No lower state came from starting with parallel spins."]}, "run_times": {"relaxation_and_ground_state": ["The learned potential PET-MAD, first guess at the structure, which DFT may not use (13 atoms): 11 s on 4 vCPUs (Intel Xeon).", "r²SCAN single point, 4 runs (13 atoms): from 15 s (168 k-points, light settings) to 26 s (168 k-points, spin-polarised, light settings) on 4 vCPUs (AMD EPYC), summing to 82 s.", "r²SCAN single point (13 atoms, 432 k-points): 23 s on 16 vCPUs (Intel Xeon).", "r²SCAN relaxation, 2 runs (13 atoms): 32 s (196 k-points, 6 steps) and 47 s (432 k-points, 8 steps) on 16 vCPUs (Intel Xeon).", "r²SCAN single point with band energies (13 atoms, 220 k-points, bands at 222 k-points): 36 s on 16 vCPUs (Intel Xeon).", "r²SCAN single point with density of states (13 atoms, 100 k-points, 800-point k-mesh for the density of states): 12 s on 16 vCPUs (AMD EPYC).", "r²SCAN+SOC single point with density of states (13 atoms, 100 k-points, 800-point k-mesh for the density of states): 87 s on 16 vCPUs (Intel Xeon).", "Together these used 69 vCPU-minutes."]}}